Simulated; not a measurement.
{"formula": "MnTiV4O12", "space_group": "C2", "property": "band gap and magnetic moments under pressure", "method": {"name": "r²SCAN+U (U = 1.7 eV on Mn, 1.4 eV on Ti and 1 eV on V), from cells of slightly less and more volume with the shape and atoms relaxed, at 0 K", "program": "dft", "known_error": "In our tests of r²SCAN on nine mostly stiff crystals without moments, the gap's dE/d ln V was on average 1.0 eV from the measured one and its dE/dP 7 meV per GPa, though a soft crystal's error per GPa can be many times that, and those tests say nothing of a magnet's slopes."}, "notes": ["The remaining notes are on the crystal's structure and ground state.", "In our tests on oxides, the gap in r²SCAN with a U missed measured ones by 0.5 eV on average, and was about as often too wide as too narrow.", "r²SCAN+U can choose the wrong magnetic order, or give one to a crystal that really has none."], "caution": "Some of these results are doubtful; see the notes after them.", "structure": {"cell": {"a": 10.504, "b": 8.954, "c": 5.562, "beta": 107.86}, "sites": [["Mn", "2a", 0, -0.0038, 0], ["Ti", "2b", 0, 0.1739, 0.5], ["V", "4c", 0.2193, 0.6921, 0.0511], ["V", "4c", 0.2197, 0.4872, 0.5696], ["O", "4c", 0.1051, 0.0282, 0.3983], ["O", "4c", 0.1082, 0.1688, 0.8616], ["O", "4c", 0.1272, 0.3317, 0.4704], ["O", "4c", 0.1545, 0.6289, 0.746], ["O", "4c", 0.162, 0.5933, 0.2539], ["O", "4c", 0.1835, 0.879, 0.0763]], "relaxed_in": "r²SCAN+U (U = 1.7 eV on Mn, 1.4 eV on Ti and 1 eV on V)", "starting_structure": "a calculated one from the Alexandria database"}, "values": {"gap_slope_with_pressure_meV_per_GPa": -10.4, "gap_slope_with_log_volume_eV": 0.5, "least_direct_gap_slope_with_log_volume_eV": 0.5, "log_moment_slope_with_log_volume": 0.08, "hydrostatic_bulk_modulus_GPa": 48.5}, "ground_state": {"method": "r²SCAN+U", "program": "dft", "energy_above_hull_meV_per_atom": 58, "band_gap_eV": 0.99, "magnetic_order": "ferromagnetic", "kind_of_order_is_decided_in_this_method": false}, "notes_on_the_results": {"notes": ["With 2% less and more volume (steps of 0.02 in ln V), and the shape and atoms relaxed, in the same magnetic order, the pressure changes by +1.00 and −0.94 GPa, which is a bulk modulus of 48.5 GPa. Each 1% of volume changes a by 0.15%, b by 0.35% and c by 0.32%, and the angles too.", "The r²SCAN+U gap changes by −7 meV when squeezed and by +13 meV when stretched, so dE/d ln V is 0.50 eV and dE/dP is −10.4 meV per GPa. The two sides differ, so that slope is rough.", "The gap stays direct, so the least direct gap has nearly the same slope.", "The integral of the spin density's size, which is 0.42 μB per atom, changes by −0.14% when squeezed and by +0.18% when stretched, so d ln m/d ln V is 0.08. The net moment doesn't change.", "A slope of under 1 eV in the volume is within the method's error, so even its sign is unsure.", "The remaining notes are on the crystal's structure and ground state.", "The magnetic order is undecided, since the lowest states are too close to rank with confidence.", "The gap depends on the order: in r²SCAN+U and on the same k-points, another state, with opposed spins and no net moment, has a gap that is 0.27 eV wider."]}, "run_times": {"this_property": ["r²SCAN+U relaxation in a fixed cell, 9 runs (18 atoms, 168 k-points, spin-polarised): from 55 s (4 steps) to 2.2 min (7 steps) on 16 vCPUs (AMD EPYC), summing to 14 min.", "r²SCAN+U single point with band energies, 3 runs (18 atoms, 168 k-points, bands at 60 k-points, spin-polarised): 33 to 42 s each on 16 vCPUs (AMD EPYC), summing to 1.9 min.", "Together these used 4.3 vCPU-hours."]}}